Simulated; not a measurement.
{"formula": "Si2Te3S", "space_group": "Cm", "property": "surface energy and band edges", "of": {"face": "(1 0 0)", "terminations": ["Te, with S at 0.32 Å beneath it as cut", "2 Te, with 2 Si at 1.28 Å beneath it as cut"]}, "method": {"name": "r²SCAN+rVV10 on a slab", "program": "dft"}, "notes": ["The cut breaks no bond between nearest neighbours.", "The slab's two sides differ, so its energy and stress are their means, and any pair of numbers is in the order of the terminations.", "The slab is bare and stoichiometric. A learned potential (PET-OMat) chose its cut.", "The values leave out spin–orbit coupling.", "The remaining notes are on the crystal's structure and ground state.", "Without spin–orbit coupling, a narrow gap in r²SCAN+rVV10 of a compound of Sb, Te, Hg or Tl can be too wide as well as too narrow."], "caution": "Some of these results are doubtful; see the notes after them.", "structure": {"cell": {"a": 11.691, "b": 6.172, "c": 6.511, "beta": 122.79}, "sites": [["Si", "4b", 0, 0.2403, 0], ["Te", "2a", 0.1334, 0, 0.366], ["Te", "2a", 0.3617, 0, 0.0793], ["Te", "2a", 0.6264, 0, 0.8926], ["S", "2a", 0.894, 0, 0.717]], "relaxed_in": "r²SCAN+rVV10", "starting_structure": "a calculated one from the Open Quantum Materials Database", "slab": {"atoms": 30, "thickness_A": 24.6, "surface_cell": {"a": 6.17, "b": 6.51, "gamma": 90.0}}}, "values": {"mean_surface_energy_J_per_m2": null, "ionisation_energy_eV": null, "electron_affinity_eV": null}, "ground_state": {"method": "r²SCAN+rVV10", "program": "dft", "energy_above_hull_meV_per_atom": 52, "magnetic_order": "none"}, "notes_on_the_results": {"notes": ["As cut, the slab has an electric field inside, from a polar cut or from charge that passes between its sides, and it wasn't relaxed. Another termination of this face needn't have one. Such a field tilts a slab's levels, and makes its energy depend on its thickness. So its figures are unreliable, and none is given as a value."], "on_the_method": {"known_error": "None applies, since it gives no value."}}, "run_times": {"this_property": ["The learned potential PET-OMat, first guess at the structure, which DFT may not use (6 atoms): 10 s on 4 vCPUs (AMD EPYC).", "The learned potential PET-OMat, screening and relaxations of candidate slabs, 5 runs (at most 128 atoms): from 44 s (1 face) to 2.9 min (14 faces) on 16 vCPUs (AMD EPYC), summing to 7.7 min.", "r²SCAN+rVV10 single point, 7 runs (cell with vacuum): from 13 s (18 atoms, 25 k-points) to 37 s (42 atoms, 15 k-points) on 16 vCPUs (AMD EPYC), summing to 2.9 min.", "r²SCAN+rVV10 single point, 6 runs: from 18 s (18 atoms, 9 k-points, cell with vacuum) to 24 s (6 atoms, 175 k-points) on 4 vCPUs (AMD EPYC), summing to 2.1 min.", "r²SCAN+rVV10 relaxation in a fixed cell, 2 runs (16 k-points, cell with vacuum, 5 steps): 18 s (18 atoms) and 23 s (24 atoms) on 16 vCPUs (AMD EPYC).", "r²SCAN+rVV10 single point with band energies (24 atoms, 25 k-points, bands at 13 k-points, cell with vacuum): 30 s on 16 vCPUs (AMD EPYC).", "r²SCAN+rVV10 single point with band energies, 2 runs (6 atoms, bands at 1 k-point): 11 s (75 k-points) and 13 s (5×5×5 k-mesh) on 4 vCPUs (AMD EPYC).", "HSE06 single point with band energies (6 atoms, 75 k-points, bands at 3 k-points): 17 s on 16 vCPUs (AMD EPYC).", "HSE06 single point (18 atoms, 9 k-points, cell with vacuum): 29 s on 16 vCPUs (AMD EPYC).", "Together these used 3.5 vCPU-hours.", "These runs were for 5 cuts of its faces together."]}}